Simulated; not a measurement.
{"formula": "Ag5CuBr8", "space_group": "I-4", "property": "band gap", "method": {"name": "HSE06, without phonons or spin–orbit coupling", "program": "dft", "known_error": "In our tests HSE06 and r²SCAN disagreed on which magnets are half-metals, as on Co₂MnSi and Co₂FeSi, and we have no test of one spin's gap against measurement."}, "notes": ["HSE06 exaggerates a metal's splitting of the spins, and can make a half-metal of one that really has no such gap, or no moments.", "The calculation keeps the crystal's symmetry, so it could miss a gap that needs orbitals or charges to order, or atoms to pair.", "The remaining notes are on the crystal's structure and ground state.", "r²SCAN binds monovalent Cu in halides too weakly against divalent Cu and the metal, by 0.3 to 0.5 eV for each Cu atom in our tests against measurement. So it makes the real CuCl, CuBr and CuI unstable, and halides with less Cu too stable.", "Without a U, r²SCAN+rVV10 can turn an insulating oxide or halide with moments into a metal.", "r²SCAN+rVV10 can give a metal moments that are too large, or that the real one lacks, and can choose the wrong order."], "caution": "Some of these results are doubtful; see the notes after them.", "structure": {"cell": {"a": 9.371, "c": 8.215}, "sites": [["Ag", "2a", 0, 0, 0], ["Ag", "8g", 0.2337, 0.2592, 0.6087], ["Cu", "2c", 0, 0.5, 0.25], ["Br", "8g", 0.034, 0.2602, 0.3539], ["Br", "8g", 0.0521, 0.2605, 0.8706]], "relaxed_in": "r²SCAN+rVV10", "starting_structure": "a calculated one from the Alexandria database"}, "values": {"band_gap_eV": 0.0, "gap_of_one_spin_eV": 2.86, "sizes_of_the_largest_moments_within_atomic_spheres_μB": {"Cu": 0.58, "Br": 0.11}}, "ground_state": {"method": "r²SCAN+rVV10", "program": "dft", "energy_above_hull_meV_per_atom": 38, "band_gap_eV": 0.0, "magnetic_order": "ferromagnetic"}, "notes_on_the_results": {"notes": ["It is a half-metal in HSE06: the majority spin has a gap of 2.86 eV, with the Fermi level about 0.1 eV above the gap's lower edge.", "In r²SCAN+rVV10 it isn't a half-metal.", "HSE06's run for the gap ends with other moments than the ground state's: the net moment per formula unit goes from 1.66 to 2.00 μB.", "The remaining notes are on the crystal's structure and ground state.", "The ground state's Fermi level lies about 0.3 eV below a gap of about 1.9 eV, with 2 holes between them for every 14 atoms."]}, "run_times": {"this_property": ["HSE06 single point with band energies (14 atoms, 45 k-points, bands at 8 k-points, spin-polarised): 3.4 min on 16 vCPUs (Intel Xeon).", "HSE06 single point with band energies (14 atoms, 45 k-points, bands at 8 k-points, spin-polarised): 80 s on 32 vCPUs (Intel Xeon).", "PBEsol+U single point, 2 runs (14 atoms, 2×2×2 k-mesh, spin-polarised): 9 to 10 s each on 4 vCPUs (Intel Xeon).", "PBEsol+U search for the lowest filling of the orbitals (14 atoms, 2×2×2 k-mesh, spin-polarised, light settings): 15 s on 4 vCPUs (Intel Xeon).", "Together these used 1.7 vCPU-hours."]}}